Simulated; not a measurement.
{"material": "amorphous Si₅₅N₂₂H₁₇O₆ at 2.617 g/cm³", "family": "covalent amorphous films", "design": {"base": "Si", "second": "O", "second_percent": 6, "third": "H", "third_percent": 17, "fourth": "N", "fourth_percent": 22, "packing": 105}, "nominal_atomic_percent": {"H": 17.0, "N": 22.0, "O": 6.0, "Si": 55.0}, "method": "One cell of this glass, which learned potentials quenched from the melt and DFT then relaxed. One cell's values scatter about the glass's. Springs hindered gas molecules from forming while it was hot, and where there is Si they also hinder any O from bonding to C or H. The density is an input. So fast a quench leaves far more dangling bonds than a real film has, and the composition may really crystallise or unmix. VASP then calculated the cells in r²SCAN+rVV10 at one k-point, without spin. A learned potential proposes how the ions follow a strain or a field, and directions in which it slides are pinned. That can leave one cell's modulus a fifth too high. The moduli are Voigt's averages, an upper bound. Neighbours are counted within 0.4 Å of the sum of their covalent radii but not across four-membered rings, and their means are over the atoms other than hydrogen. The mean bond length averages each kind of bond's median, and leaves out bonds to hydrogen. The formation energy is from the elements' crystals and molecules, with no correction. The electrons' responses are plain r²SCAN's. The spectrum is of independent electrons on a finer mesh, with the empty bands raised by HSE06's shift. The index is at 633 nm, from ε∞ in a finite field, with that spectrum's dispersion.", "check_against_measurements": {"summary": "Against measurements on deposited films, at their measured densities, this method's mean error, and its root-mean-square error in a change, were: Young's modulus 15% high and 31% (9 cases, and 4 with no value); index 31% high and 76% (10 cases, and 7 with no value); dielectric constant κ 4% low and 23% (13 cases, and 1 with no value). Over amorphous materials of all sorts, they were 1% high and 2% for 50 bond lengths, and 1% high and 13% for 53 coordination numbers. The index did no better than predicting no change. No formation energy or thermal conductivity was compared.", "properties": {"Young's modulus": {"bar": "missed, with an error in a change of 31%, against a bar of 22% and 143% for predicting no change", "least_change_taken_as_resolved": "37%"}, "dielectric constant κ": {"bar": "missed, with an error in a change of 23%, against a bar of 15% and 40% for predicting no change", "least_change_taken_as_resolved": "27%"}, "mean bond length": {"bar": "missed, with an error in a change of 2.7% among films, against a bar of 2% and 22% for predicting no change", "least_change_taken_as_resolved": "4%"}, "mean coordination number": {"bar": "missed, with an error in a change of 13% (15% among films), against a bar of 10% and 69% for predicting no change", "least_change_taken_as_resolved": "17%"}}, "failed": {"refractive index": "an error in a change of 76%, against a bar of 3.5% and 18% for predicting no change"}}, "atoms_in_the_cell": {"H": 19, "N": 25, "O": 7, "Si": 62}, "density_g_per_cm3": 2.617, "youngs_modulus_gpa": 146.718, "mean_coordination": 3.564, "mean_bond_length_angstrom": 1.991, "formation_energy_ev_per_atom": -0.531, "pressure_gpa": 4.997, "bulk_modulus_gpa": 102.421, "shear_modulus_gpa": 58.164, "failures": [], "structure_from_the_learned_potential": {"cubic_cell_side_angstrom": 11.214, "positions_angstrom": {"H": [[0.18, 1.608, 2.945], [10.604, 4.705, 11.051], [2.065, 6.854, 7.826], [10.093, 5.293, 2.086], [1.22, 7.422, 10.072], [1.955, 1.554, 3.906], [6.933, 1.198, 6.312], [5.52, 2.311, 7.033], [9.914, 7.501, 2.5], [8.119, 4.109, 9.368], [11.017, 4.164, 3.54], [2.862, 6.917, 5.583], [5.249, 2.39, 1.077], [9.171, 9.964, 2.719], [8.826, 5.97, 9.905], [0.097, 8.13, 7.301], [10.759, 3.419, 9.738], [2.497, 9.46, 10.731], [8.117, 5.413, 1.103]], "N": [[3.306, 3.808, 0.399], [10.608, 5.271, 5.83], [3.468, 5.906, 3.226], [9.926, 8.16, 9.72], [1.218, 3.794, 7.423], [3.189, 2.238, 6.105], [10.984, 5.946, 8.485], [5.578, 4.9, 1.647], [8.563, 6.526, 7.388], [2.011, 5.047, 9.704], [0.757, 6.614, 3.785], [2.435, 2.296, 9.459], [3.844, 3.204, 3.081], [3.981, 4.174, 7.926], [2.314, 8.218, 2.01], [5.0, 4.321, 5.3], [9.754, 7.727, 5.115], [3.557, 6.721, 11.174], [0.84, 2.23, 0.425], [1.96, 4.282, 4.883], [7.78, 5.543, 4.775], [1.508, 11.002, 1.582], [11.108, 9.12, 0.488], [1.373, 5.684, 1.258], [0.171, 9.34, 3.348]], "O": [[9.704, 3.762, 7.861], [9.06, 0.699, 4.368], [7.317, 3.778, 6.718], [9.454, 2.884, 5.51], [7.138, 2.825, 4.356], [9.126, 2.86, 2.799], [7.67, 7.368, 2.663]], "Si": [[10.872, 5.677, 0.899], [5.009, 6.339, 2.502], [2.561, 5.308, 0.07], [5.978, 7.792, 5.815], [4.84, 0.14, 4.116], [7.463, 9.353, 8.992], [9.525, 6.712, 8.845], [3.695, 8.069, 5.99], [0.299, 1.048, 1.585], [4.561, 10.069, 0.417], [0.73, 10.111, 4.835], [10.925, 2.086, 10.307], [9.993, 7.798, 0.27], [4.525, 6.977, 9.764], [3.33, 1.599, 3.333], [7.065, 4.392, 0.891], [2.021, 9.779, 9.344], [4.486, 3.233, 6.599], [6.834, 6.691, 7.738], [9.14, 6.218, 5.756], [6.728, 7.482, 10.123], [6.787, 6.738, 3.91], [0.435, 0.851, 6.237], [5.926, 0.122, 6.125], [2.443, 3.798, 8.632], [0.458, 5.067, 4.484], [1.295, 6.426, 9.003], [2.496, 2.331, 11.19], [10.55, 8.853, 6.255], [6.778, 3.829, 9.902], [10.71, 7.796, 3.689], [10.995, 9.556, 9.935], [8.229, 10.689, 3.595], [6.567, 0.59, 2.54], [6.79, 1.497, 9.649], [8.008, 2.362, 1.631], [7.27, 9.637, 5.4], [7.905, 10.941, 10.653], [2.876, 0.71, 8.895], [6.706, 10.032, 1.137], [8.695, 2.897, 6.965], [7.765, 7.983, 1.116], [8.706, 2.275, 4.231], [3.551, 4.466, 4.186], [1.983, 6.613, 2.6], [4.508, 3.562, 1.562], [1.629, 2.936, 5.965], [5.465, 10.075, 8.03], [2.759, 0.589, 6.625], [4.902, 0.201, 9.743], [3.697, 8.566, 8.221], [3.832, 7.983, 1.137], [10.677, 0.453, 8.625], [10.97, 4.656, 7.39], [3.105, 0.464, 1.293], [1.009, 9.397, 1.807], [9.455, 0.987, 0.473], [6.758, 4.174, 5.217], [3.073, 10.073, 5.031], [5.269, 5.111, 8.657], [8.705, 9.971, 7.149], [8.456, 0.91, 8.046]]}}, "structure_relaxed_by_dft": {"cubic_cell_side_angstrom": 11.214, "positions_angstrom": {"H": [[0.159, 1.598, 2.973], [10.672, 4.75, 10.957], [2.107, 6.877, 7.848], [10.1, 5.201, 2.018], [1.23, 7.43, 10.08], [1.95, 1.549, 3.903], [6.904, 1.156, 6.368], [5.558, 2.334, 7.056], [9.919, 7.497, 2.458], [8.151, 4.134, 9.379], [11.022, 4.143, 3.491], [2.831, 6.902, 5.617], [5.273, 2.391, 1.085], [9.157, 9.973, 2.709], [8.85, 5.939, 9.882], [0.137, 8.114, 7.245], [10.778, 3.465, 9.717], [2.546, 9.494, 10.746], [8.133, 5.416, 1.086]], "N": [[3.324, 3.802, 0.375], [10.595, 5.253, 5.8], [3.458, 5.918, 3.231], [9.935, 8.147, 9.717], [1.213, 3.802, 7.406], [3.191, 2.232, 6.135], [11.007, 5.978, 8.435], [5.574, 4.917, 1.658], [8.573, 6.518, 7.37], [1.996, 5.044, 9.708], [0.742, 6.605, 3.778], [2.374, 2.278, 9.449], [3.826, 3.223, 3.075], [3.974, 4.155, 7.958], [2.292, 8.226, 1.997], [4.983, 4.314, 5.313], [9.747, 7.717, 5.092], [3.558, 6.732, 11.169], [0.835, 2.271, 0.455], [1.948, 4.262, 4.874], [7.767, 5.529, 4.753], [1.477, 11.027, 1.562], [11.102, 9.129, 0.456], [1.39, 5.679, 1.26], [0.16, 9.343, 3.323]], "O": [[9.7, 3.797, 7.88], [9.051, 0.663, 4.437], [7.318, 3.823, 6.743], [9.44, 2.876, 5.541], [7.113, 2.787, 4.418], [9.105, 2.829, 2.855], [7.676, 7.304, 2.636]], "Si": [[10.901, 5.664, 0.871], [4.988, 6.363, 2.497], [2.573, 5.312, 0.063], [5.985, 7.757, 5.836], [4.841, 0.203, 4.142], [7.493, 9.381, 9.016], [9.54, 6.707, 8.829], [3.688, 8.052, 5.988], [0.263, 1.076, 1.597], [4.56, 10.085, 0.41], [0.731, 10.129, 4.796], [10.93, 2.151, 10.322], [9.997, 7.783, 0.27], [4.543, 7.002, 9.766], [3.321, 1.613, 3.328], [7.065, 4.403, 0.907], [2.045, 9.775, 9.361], [4.491, 3.224, 6.621], [6.847, 6.625, 7.746], [9.131, 6.208, 5.734], [6.755, 7.491, 10.132], [6.772, 6.732, 3.907], [0.46, 0.828, 6.257], [5.924, 0.06, 6.139], [2.418, 3.794, 8.632], [0.447, 5.044, 4.455], [1.303, 6.437, 9.002], [2.484, 2.337, 11.184], [10.556, 8.847, 6.231], [6.803, 3.85, 9.91], [10.7, 7.794, 3.666], [11.01, 9.533, 9.907], [8.229, 10.669, 3.625], [6.581, 0.578, 2.553], [6.784, 1.516, 9.646], [7.987, 2.37, 1.678], [7.269, 9.59, 5.406], [7.905, 10.969, 10.671], [2.872, 0.701, 8.876], [6.701, 10.026, 1.132], [8.684, 2.925, 6.995], [7.789, 7.977, 1.119], [8.683, 2.24, 4.284], [3.545, 4.475, 4.197], [1.975, 6.619, 2.605], [4.511, 3.569, 1.56], [1.628, 2.923, 5.966], [5.483, 10.075, 8.067], [2.795, 0.562, 6.604], [4.89, 0.241, 9.748], [3.715, 8.581, 8.217], [3.811, 8.004, 1.128], [10.645, 0.487, 8.682], [10.971, 4.669, 7.369], [3.085, 0.473, 1.303], [0.992, 9.417, 1.776], [9.436, 1.044, 0.466], [6.743, 4.174, 5.233], [3.09, 10.054, 4.99], [5.245, 5.112, 8.675], [8.707, 9.953, 7.145], [8.431, 0.909, 8.015]]}}, "run_times": ["melt and quenches on learned NEPs in LAMMPS, and an anneal on PET-MAD-S 1.6, 6 runs (111 to 117 atoms): 4,384 to 7,324 s each on 4 vCPUs (AMD EPYC).", "r²SCAN+rVV10 relaxation in VASP, 6 runs (111 to 117 atoms): 231 to 1,169 s each on 16 vCPUs (AMD EPYC, Intel Xeon).", "r²SCAN response to a field in VASP, 3 runs (113 to 117 atoms): 1,859 to 2,714 s each on 16 vCPUs (AMD EPYC).", "r²SCAN+rVV10 force constants in VASP, 3 runs (113 to 117 atoms): 490 to 625 s each on 16 vCPUs (AMD EPYC, Intel Xeon).", "r²SCAN+rVV10 elastic constants in VASP, 6 runs (111 to 117 atoms): 604 to 1,529 s each on 16 vCPUs (AMD EPYC, Intel Xeon).", "HSE06 levels in VASP, 4 runs (113 to 117 atoms): 100 to 170 s each on 16 vCPUs (AMD EPYC, Intel Xeon).", "r²SCAN optical spectrum in VASP, 4 runs (113 to 117 atoms): 345 to 509 s each on 16 vCPUs (AMD EPYC, Intel Xeon).", "r²SCAN response to a field in VASP, with no result: 64 s on 16 vCPUs (AMD EPYC)."]}